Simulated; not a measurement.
{"material": "amorphous Co₄₉Ni₂₇Hf₁₆Ta₈", "nominal_atomic_percent": {"Co": 49.0, "Hf": 16.0, "Ni": 27.0, "Ta": 8.0}, "how_its_cells_were_made": "The learned potential PET-OMat-S 1.0 cooled 4 melts of about 100 atoms (starting temperature 1900 to 2200 K) at 17 to 50 K/ps, with its pressure corrected to DFT's, to 45% of their starting temperature, and then to 300 K in a few ps. VASP, in r²SCAN at one k-point, with collinear spin from a ferromagnetic start, then relaxed each glass's atoms and volume at 0 K. So fast a quench leaves more disorder than a real glass has, and the composition may really crystallise or unmix.", "cell": "Number 1 of 3. One cell's values scatter about the glass's.", "atoms_in_the_cell": {"Co": 48, "Hf": 16, "Ni": 27, "Ta": 8}, "structure": {"method": "A learned potential's quench, relaxed in r²SCAN by VASP.", "cubic_cell_side_angstrom": 10.855, "positions_angstrom": {"Co": [[5.98, 8.71, 8.97], [6.96, 1.27, 3.89], [4.47, 1.78, 4.63], [8.6, 9.16, 9.07], [2.5, 7.08, 0.08], [8.85, 2.13, 8.54], [9.44, 5.44, 6.39], [0.64, 5.29, 7.72], [2.25, 0.95, 1.79], [8.6, 3.87, 4.63], [6.46, 2.19, 8.11], [1.28, 9.19, 10.53], [3.52, 9.06, 9.85], [3.32, 0.55, 10.63], [1.86, 7.49, 8.65], [9.58, 4.47, 8.78], [5.36, 10.13, 0.22], [5.31, 10.33, 4.25], [7.54, 10.71, 7.66], [7.65, 9.91, 5.05], [5.37, 1.86, 10.37], [8.78, 7.49, 5.52], [9.47, 1.79, 10.8], [0.19, 7.34, 6.46], [1.86, 8.09, 4.19], [4.55, 5.79, 4.63], [4.94, 4.15, 9.75], [8.05, 3.76, 7.16], [1.71, 9.05, 6.38], [3.9, 8.51, 5.15], [7.92, 4.63, 1.8], [7.01, 5.47, 5.69], [8.37, 6.01, 3.74], [3.43, 3.87, 5.18], [10.59, 4.72, 2.71], [6.36, 6.46, 2.27], [2.07, 1.97, 5.77], [5.66, 9.39, 6.48], [5.27, 7.02, 6.84], [7.51, 8.34, 7.14], [0.16, 8.96, 8.46], [3.23, 2.92, 0.46], [5.65, 9.01, 2.43], [6.29, 5.73, 10.83], [7.26, 10.51, 1.97], [8.55, 5.95, 10.52], [8.2, 8.5, 3.05], [6.04, 0.75, 6.13]], "Hf": [[9.68, 10.28, 1.0], [5.0, 4.43, 7.13], [10.47, 9.29, 4.49], [1.88, 0.23, 8.36], [2.64, 6.37, 6.31], [0.82, 3.01, 9.7], [7.29, 6.07, 8.3], [2.48, 3.06, 3.05], [0.42, 4.03, 5.21], [2.54, 10.79, 4.1], [6.03, 3.92, 3.57], [0.86, 7.33, 1.95], [8.96, 1.35, 5.85], [3.9, 5.42, 1.39], [4.86, 1.14, 2.05], [7.38, 8.24, 0.37]], "Ni": [[0.5, 0.32, 6.2], [9.61, 7.02, 8.3], [0.38, 1.32, 3.87], [0.55, 2.54, 1.46], [9.53, 9.58, 6.8], [9.91, 4.17, 0.48], [0.87, 9.98, 2.34], [1.48, 4.76, 1.02], [6.59, 2.88, 5.71], [2.13, 5.59, 3.65], [9.97, 8.07, 10.59], [0.07, 2.53, 7.31], [9.28, 6.74, 1.71], [4.17, 2.08, 6.92], [7.33, 1.98, 1.41], [3.7, 8.69, 7.57], [3.89, 7.4, 2.95], [10.69, 6.54, 4.26], [2.62, 4.93, 9.48], [3.36, 2.42, 9.03], [9.08, 0.14, 3.39], [3.62, 10.72, 6.31], [10.08, 0.26, 8.9], [4.9, 7.7, 0.53], [2.33, 3.74, 7.3], [0.84, 0.66, 10.79], [5.6, 3.6, 1.16]], "Ta": [[0.31, 6.04, 10.11], [7.51, 3.52, 10.21], [3.21, 9.34, 1.5], [7.43, 0.43, 10.13], [6.3, 7.67, 4.58], [9.29, 2.51, 2.68], [4.94, 0.1, 8.54], [4.35, 6.65, 9.16]]}}, "density": {"method": "The volume that VASP's r²SCAN gave after the learned potential's quench.", "known_error": "Against 31 measured amorphous metals it was 3% high on average, and its root-mean-square error in a change was 9%.", "g_per_cm3": 11.3}}